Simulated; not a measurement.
{"material": "amorphous Sb₂₆Se₅₂S₂₂", "nominal_atomic_percent": {"S": 22.0, "Sb": 26.0, "Se": 52.0}, "how_its_cells_were_made": "A learned potential (a NEP) cooled 6 melts of about 100 atoms (starting temperature 1200 K) at 0.7 K/ps, under 0.3 GPa, and another, PET-MAD, annealed them. VASP, in r²SCAN+rVV10 without spin, then relaxed each glass's atoms and volume at 0 K. The melts were cooled under a load, which was chosen to bring six trial glasses near their measured densities. So fast a quench leaves more disorder than a real glass has, and the composition may really crystallise or unmix.", "cell": "Number 6 of 6. One cell's values scatter about the glass's.", "atoms_in_the_cell": {"S": 22, "Sb": 26, "Se": 52}, "structure": {"method": "A learned potential's quench, last relaxed in r²SCAN+rVV10 by our DFT code.", "cubic_cell_side_angstrom": 14.379, "positions_angstrom": {"S": [[3.44, 1.95, 3.61], [8.87, 1.67, 8.56], [13.84, 4.87, 9.45], [10.97, 0.03, 2.11], [0.98, 11.82, 8.69], [13.15, 11.84, 3.52], [9.92, 9.3, 10.5], [10.99, 6.72, 1.7], [7.32, 9.82, 4.59], [14.08, 11.31, 7.35], [7.48, 0.52, 12.15], [1.06, 7.3, 12.8], [7.3, 2.41, 12.88], [0.34, 13.06, 0.36], [10.48, 4.59, 7.85], [12.22, 7.69, 7.71], [6.94, 4.96, 7.93], [6.16, 11.27, 0.7], [1.35, 7.86, 7.83], [13.43, 8.3, 10.81], [10.59, 3.36, 3.07], [5.01, 5.02, 11.1]], "Sb": [[9.26, 14.06, 3.79], [2.78, 13.31, 13.97], [12.95, 14.3, 3.68], [9.77, 9.3, 4.58], [4.91, 9.16, 0.72], [12.01, 11.51, 1.39], [12.04, 6.48, 9.83], [7.41, 10.81, 6.89], [5.88, 2.01, 3.24], [5.0, 6.17, 8.91], [12.38, 3.03, 10.47], [7.16, 5.31, 3.28], [5.58, 12.32, 2.83], [10.99, 13.15, 11.93], [10.86, 2.01, 6.93], [11.52, 5.98, 6.08], [10.04, 9.45, 12.95], [4.08, 0.13, 10.57], [1.92, 10.7, 2.35], [1.8, 3.8, 11.24], [12.16, 10.15, 9.82], [7.1, 0.04, 8.58], [13.19, 7.52, 2.47], [8.55, 6.58, 8.94], [6.93, 3.49, 10.61], [11.77, 5.04, 0.09]], "Se": [[3.05, 13.06, 2.54], [10.42, 12.93, 9.38], [0.87, 6.31, 6.22], [4.48, 10.75, 11.07], [8.2, 12.24, 9.64], [7.32, 7.56, 1.95], [8.88, 2.4, 4.05], [12.72, 1.25, 8.61], [1.93, 7.31, 4.37], [7.56, 8.59, 12.93], [13.77, 4.19, 1.62], [7.05, 13.35, 6.18], [10.03, 3.3, 0.88], [2.54, 10.16, 14.29], [7.76, 6.61, 14.13], [1.92, 2.37, 9.03], [12.4, 8.71, 4.62], [9.75, 10.49, 2.26], [13.04, 2.68, 4.73], [11.07, 13.85, 5.67], [4.97, 2.11, 6.86], [2.7, 7.8, 11.43], [2.82, 1.51, 0.13], [3.04, 10.8, 6.49], [11.25, 0.97, 12.83], [6.51, 8.19, 9.44], [0.28, 14.15, 5.89], [14.3, 2.2, 12.0], [2.19, 10.12, 11.02], [9.14, 6.95, 5.45], [13.46, 9.42, 0.74], [3.36, 8.53, 7.54], [9.15, 11.92, 13.22], [3.3, 3.61, 7.56], [1.9, 13.51, 11.43], [12.89, 11.45, 12.03], [1.93, 6.81, 0.43], [1.39, 4.52, 0.43], [3.74, 2.46, 12.59], [5.21, 5.78, 4.97], [3.29, 5.57, 3.61], [4.13, 9.42, 3.17], [3.78, 0.68, 5.39], [0.71, 2.0, 5.53], [5.78, 3.96, 1.53], [4.72, 12.1, 9.21], [10.01, 10.58, 6.79], [8.77, 5.19, 11.2], [1.09, 10.61, 5.43], [6.42, 0.13, 1.56], [5.63, 13.66, 12.54], [14.33, 0.58, 1.38]]}}, "density": {"method": "The volume that VASP's r²SCAN+rVV10 gave after the learned potential's quench.", "known_error": "It was about 4% under the measured density in 32 chalcogenide glasses and films.", "g_per_cm3": 4.46}, "thermal_conductivity": {"method": "Calculated by the harmonic theory of Allen and Feldman, in r²SCAN+rVV10 without spin, by our plane-wave PAW DFT code. That relaxed the cell's atoms again at its volume, to 0.003 eV/Å, and found its force constants by perturbation theory, at 300 eV and Γ. They were interpolated to 4×4×4 wavevectors. The long-ranged forces of the Born charges are left out in this cell, where the filled and empty levels at that k-point, which may be a defect's, lie within 0.5 eV, and the levels there are smeared by 0.05 eV. A mode's diffusivity sums its couplings to the others by the heat flux, and we gave that sum's delta function a Gaussian's standard deviation of 0.37 meV, which is four spacings of the lower half of the modes. The modes have Bose–Einstein statistics, and the structure is frozen at every temperature. Anharmonicity, the long free paths of sound waves, any electrons' heat and a film's interfaces are left out.", "known_error": "It usually reads low, and it failed its check on changes. For about 35 chalcogenide glasses and films at room temperature, it gave a median of about 0.75 of the measured value, and 0.6 to 1.15 for eight in ten. Most bulk selenides read about 0.7, as did Ge₂Sb₂Te₅, the best-measured film, while one laboratory's films and two Te-rich glasses mostly read high. It followed the changes among bulk Ge–Ga–Se glasses, but among like tellurides it did worse than assuming none. Other temperatures are unchecked, and many such glasses soften or crystallise below 600 K.", "at_300_k_w_per_m_k": 0.135, "along_x_y_and_z_at_300_k_w_per_m_k": [0.128, 0.155, 0.123], "by_temperature_w_per_m_k": {"100 K": 0.126, "150 K": 0.131, "200 K": 0.134, "250 K": 0.135, "300 K": 0.135, "400 K": 0.136, "500 K": 0.136, "600 K": 0.137}}, "run_times": ["r²SCAN+rVV10 relaxation, perturbation theory and Allen–Feldman sums in our DFT code (100 atoms): 887 s on 16 vCPUs (AMD EPYC)."]}